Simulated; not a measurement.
{"formula": "NaV(NH3)O3", "space_group": "P6_3", "property": "orbital make-up of the electronic states", "method": {"name": "r²SCAN, with Löwdin's projections of the states", "program": "our DFT code", "known_error": "In our tests on 61 crystals, our DFT code and VASP agreed within 0.05 eV on a centre and 1 point on a share nine times in ten, but another choice of orbitals often changes a share by 10 to 60% of itself, and typically moves a centre by 0.1 eV, or by 0.3 for an early metal's d and 0.7 for a metal's p."}, "notes": ["Our DFT code projects the states on free atoms' orbitals, made orthogonal by Löwdin's method, and our own script averages over energy, so counts and shares are approximate.", "A shell's centre is the mean energy of the middle 80% of its filled states, over all its element's atoms, and its marks are the means around their 10% and 90% points. Its count includes its share of the bonds, so a formally empty shell has one too.", "What a shell has below the lowest energy that is counted, as in the 2s bands of N, O and F, is left out, so its count can be short.", "Energies are from the valence-band top, and states are counted down to −12 eV. A shell may have gaps between its marks, so its centre is a mean and needn't be a level. Weight in a distant band can pull a mark far out, and the centre too.", "The shares of the highest filled and the lowest empty state are means over any states that are degenerate with them. Those within 0.3 eV can differ, since a flatter band nearby can outweigh that state.", "The rest of the states lies in shells that aren't named, such as most elements' outer s, or in no orbital, as between the atoms. Most metals' empty p shells aren't projected on, so their neighbours' counts and shares take in part of that weight.", "The remaining notes are on the crystal's structure and ground state.", "In a chromate or an alkali metal's vanadate, the gap in r²SCAN can be too wide, as four were by 15 to 23% in our tests."], "values": {"filled_shells": {"V 3d": {"electrons_per_atom": 3.0, "centre_eV": -2.42, "lower_mark_eV": -3.4, "upper_mark_eV": -1.8}, "O 2p": {"electrons_per_atom": 4.8, "centre_eV": -1.5, "lower_mark_eV": -2.8, "upper_mark_eV": -0.3}, "N 2p": {"electrons_per_atom": 4.3, "centre_eV": -4.92, "lower_mark_eV": -6.4, "upper_mark_eV": -2.2}, "H 1s": {"electrons_per_atom": 0.4, "centre_eV": -6.29, "lower_mark_eV": -6.4, "upper_mark_eV": -4.5}}, "shares_within_0.3_eV_of_the_valence_band_top_percent": {"O 2p": 95, "N 2p": 3, "the rest": 1}, "shares_within_0.3_eV_of_the_conduction_band_bottom_percent": {"V 3d": 69, "O 2p": 26, "H 1s": 1, "the rest": 3}, "shares_of_the_highest_filled_state_percent": {"O 2p": 97, "N 2p": 1, "the rest": 1}, "shares_of_the_lowest_empty_state_percent": {"V 3d": 70, "O 2p": 23, "H 1s": 1, "the rest": 6}}, "structure": {"cell": {"a": 5.979, "c": 6.181}, "sites": [["Na", "2a", 0, 0, 0], ["V", "2b", "1/3", "2/3", 0.1771], ["O", "6c", 0.1516, 0.3584, 0.251], ["N", "2b", "1/3", "2/3", 0.8503], ["H", "6c", 0.17, 0.6642, 0.7945]], "relaxed_in": "r²SCAN", "starting_structure": "a calculated one from the Open Quantum Materials Database"}, "ground_state": {"method": "r²SCAN", "program": "our DFT code", "energy_above_hull_meV_per_atom": 9, "magnetic_order": "none"}, "run_times": {"this_property": ["Our DFT code, r²SCAN single point with density of states (18 atoms, 100 k-points, 1,089-point k-mesh for the density of states): 17 s on 16 vCPUs (Intel Xeon)."]}}